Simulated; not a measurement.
{"formula": "SrHfSiO5", "space_group": "C2/c", "property": "Seebeck coefficient against doping and temperature", "of": {"carriers": "electrons"}, "method": {"name": "Boltzmann equation at a constant relaxation time, on r²SCAN's bands with spin–orbit coupling", "program": "The DFT code and BoltzTraP2 26.3.1", "known_error": "In our only tests with gaps over 1 eV in r²SCAN, on three oxides and TiCoSb, whose gaps reach 2.2 eV, it fell short of all 14 measured coefficients, typically by a third."}, "notes": ["BoltzTraP2 interpolated the bands from 432 k-points that symmetry leaves distinct, and misses further points near the edges by about 1 meV.", "Each mass is that of one parabolic band with as many electrons and the same conductivity or Seebeck coefficient.", "The values without an axis are for grains of all orientations side by side. In so low a symmetry the axes are the conductivity's principal ones, which are found anew at each doping and temperature.", "While one sign of carrier conducts, the coefficient depends on how the relaxation time changes with energy, and not on its length. The second set of values has scattering in proportion to the density of states, which in doped crystals missed measurements by more, nearly always falling short, and sometimes had the wrong sign.", "The highest power factor is sought among the dopings of 10¹⁷ to 10²¹ per cm³ that give the coefficient the carriers' own sign, and leave the Fermi level within 0.5 eV of the gap.", "Doping only moves the Fermi level in the static crystal's bands, which is crude at 10²¹ per cm³. Phonon drag and polarons are left out, and whether the crystal can be so doped or so heated isn't calculated.", "The remaining notes are on the crystal's structure and ground state.", "The gap in r²SCAN is typically 20 to 30% too narrow, by our tests."], "values": {"net_doping_per_cm3": [1e+18, 1e+19, 1e+20, 1e+21], "seebeck_coefficient_microvolt_per_K": {"300 K": [-468, -274, -110, -42], "600 K": [-572, -376, -193, -81], "900 K": [-646, -449, -260, -117]}, "seebeck_coefficient_with_scattering_by_density_of_states_microvolt_per_K": {"300 K": [-407, -216, -61, 21], "600 K": [-500, -303, -120, 10], "900 K": [-560, -362, -171, -16]}, "seebeck_coefficient_by_axis_microvolt_per_K": {"best conducting": {"300 K": [-474, -280, -117, -49], "600 K": [-584, -387, -205, -88], "900 K": [-659, -461, -272, -123]}, "second": {"300 K": [-464, -270, -105, -44], "600 K": [-566, -369, -188, -88], "900 K": [-644, -447, -259, -126]}, "third": {"300 K": [-465, -271, -105, -22], "600 K": [-561, -364, -179, -56], "900 K": [-626, -428, -238, -91]}}, "conductivity_over_relaxation_time_1e18_per_ohm_m_s": {"300 K": [0.031, 0.31, 2.8, 16], "600 K": [0.026, 0.26, 2.4, 15], "900 K": [0.02, 0.2, 1.9, 13]}, "conductivity_over_relaxation_time_by_axis_1e18_per_ohm_m_s": {"best conducting": {"300 K": [0.038, 0.38, 3.6, 26], "600 K": [0.034, 0.34, 3.2, 23], "900 K": [0.028, 0.28, 2.7, 20]}, "second": {"300 K": [0.029, 0.28, 2.4, 13], "600 K": [0.023, 0.23, 2.0, 12], "900 K": [0.017, 0.17, 1.6, 11]}, "third": {"300 K": [0.027, 0.27, 2.3, 10], "600 K": [0.021, 0.21, 1.9, 9.4], "900 K": [0.015, 0.15, 1.4, 8.0]}}, "fermi_level_above_the_conduction_band_bottom_eV": {"300 K": [-0.08, -0.01, 0.08, 0.29], "600 K": [-0.21, -0.09, 0.04, 0.26], "900 K": [-0.39, -0.21, -0.02, 0.22]}, "conductivity_mass_in_electron_masses": {"300 K": [0.9, 0.91, 1.0, 1.7], "600 K": [1.1, 1.1, 1.2, 1.9], "900 K": [1.4, 1.4, 1.5, 2.2]}, "seebeck_mass_in_electron_masses": {"300 K": [0.82, 0.83, 0.87, 1.4], "600 K": [0.92, 0.93, 0.98, 1.4], "900 K": [1.1, 1.1, 1.1, 1.5]}, "highest_power_factor_over_relaxation_time_1e10_W_per_m_K2_s": {"300 K": 3.4, "600 K": 9.9, "900 K": 18}, "doping_at_that_power_factor_per_cm3": {"300 K": 6e+19, "600 K": 4e+20, "900 K": 7e+20}, "seebeck_coefficient_at_that_power_factor_microvolt_per_K": {"300 K": -137, "600 K": -112, "900 K": -134}, "gap_of_these_bands_eV": 5.31}, "structure": {"cell": {"a": 6.871, "b": 9.138, "c": 7.437, "beta": 113.7}, "sites": [["Sr", "4e", 0, 0.334, 0.25], ["Hf", "4a", 0, 0, 0], ["Si", "4e", 0, 0.6833, 0.25], ["O", "4e", 0, 0.0766, 0.25], ["O", "8f", 0.0956, 0.2129, 0.6234], ["O", "8f", 0.1809, 0.4265, 0.9016]], "relaxed_in": "r²SCAN", "starting_structure": "a calculated one from the Alexandria database"}, "ground_state": {"method": "r²SCAN", "program": "dft", "energy_above_hull_meV_per_atom": 8, "magnetic_order": "none"}, "notes_on_the_results": {"notes": ["The bands have a gap of 5.31 eV, against a gap of 5.34 eV without spin–orbit coupling.", "Within 0.3 eV of their bottom, the conduction bands have minima at Γ (one valley)."]}, "run_times": {"this_property": ["r²SCAN+SOC single point with band energies, 3 runs (16 atoms, 45 k-points): from 18 s (bands at 54 k-points) to 56 s (bands at 265 k-points) on 16 vCPUs (AMD EPYC), summing to 2.0 min.", "BoltzTraP2, band interpolation and Boltzmann transport (16 atoms, 15 bands, 432 irreducible k-points): 8 s on 4 vCPUs (Intel Xeon).", "BoltzTraP2, band interpolation and search for valleys (16 atoms, 15 bands, 432 irreducible k-points): 3 s on 4 vCPUs (Intel Xeon).", "Together these used 32 vCPU-minutes."]}}